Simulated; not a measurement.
{"formula": "SrCa2Cu2Ge2", "space_group": "R-3m", "property": "orbital make-up of the electronic states", "method": {"name": "r²SCAN, with Löwdin's projections of the states", "program": "our DFT code", "known_error": "In our tests on 61 crystals, our DFT code and VASP agreed within 0.05 eV on a centre and 1 point on a share nine times in ten, but another choice of orbitals often changes a share by 10 to 60% of itself, and typically moves a centre by 0.1 eV, or by 0.3 for an early metal's d and 0.7 for a metal's p."}, "notes": ["Our DFT code projects the states on free atoms' orbitals, made orthogonal by Löwdin's method, and our own script averages over energy, so counts and shares are approximate.", "A shell's centre is the mean energy of the middle 80% of its filled states, over all its element's atoms, and its marks are the means around their 10% and 90% points. Its count includes its share of the bonds, so a formally empty shell has one too.", "Energies are from the Fermi level, and states are counted down to −12 eV, or −17 for Ge 4s and Ge 4p. A shell may have gaps between its marks, so its centre is a mean and needn't be a level. Weight in a distant band can pull a mark far out, and the centre too.", "Densities of states are of both spins, and are converged to about 5%, except beside narrow peaks and in dips. Those at the Fermi level are averaged over about 0.1 eV, so beside a steep edge they take in its tail.", "The rest of the states lies in shells that aren't named, such as most elements' outer s, or in no orbital, as between the atoms. Most metals' empty p shells aren't projected on, so their neighbours' counts and shares take in part of that weight.", "The empty d shells of Sr and Ca are projected on for the shares, and not for the counts.", "The d shells of Sr and Ca are wide enough to take in part of the neighbours' states, so their weight at the Fermi level can be too high."], "structure": {"cell": {"a": 4.431, "c": 29.014}, "sites": [["Sr", "3a", 0, 0, 0], ["Ca", "6c", 0, 0, 0.1254], ["Cu", "6c", 0, 0, 0.4083], ["Ge", "6c", 0, 0, 0.2559]], "relaxed_in": "r²SCAN", "starting_structure": "a calculated one from the Alexandria database"}, "values": {"filled_shells": {"Cu 3d": {"electrons_per_atom": 9.8, "centre_eV": -2.95, "lower_mark_eV": -3.4, "upper_mark_eV": -2.2}, "Ge 4s": {"electrons_per_atom": 1.7, "centre_eV": -8.4, "lower_mark_eV": -9.0, "upper_mark_eV": -4.9}, "Ge 4p": {"electrons_per_atom": 4.1, "centre_eV": -2.06, "lower_mark_eV": -4.2, "upper_mark_eV": -0.7}}, "states_at_the_fermi_level_per_eV_per_atom": 0.32, "mean_states_per_eV_per_atom_in_ranges_from_the_fermi_level": {"−1.5 to 0 eV": 0.55, "−0.3 to 0 eV": 0.25, "0 to 0.3 eV": 0.31, "0 to 1.5 eV": 0.35}, "shares_at_the_fermi_level_percent": {"Ca 3d": 41, "Ge 4p": 22, "Sr 4d": 13, "Cu 3d": 8, "the rest": 17}, "states_at_the_fermi_level_per_eV_per_atom_of_its_element": {"Sr 4d": 0.29, "Ca 3d": 0.45, "Cu 3d": 0.085, "Ge 4s": 0.005, "Ge 4p": 0.24}}, "ground_state": {"method": "r²SCAN", "program": "our DFT code", "energy_above_hull_meV_per_atom": 60, "magnetic_order": "none"}, "notes_on_the_results": {"notes": ["Within 1.5 eV of the Fermi level the density of states, per eV and atom and averaged over about 0.1 eV, is highest (1.25) at −0.90 eV. It stays above half of that from −1.38 to −0.73 eV. Within 1.5 eV of the Fermi level it is lowest (0.14) at +0.80 eV."]}, "run_times": {"this_property": ["Our DFT code, r²SCAN single point with density of states, 2 runs (7 atoms, 9×9×9 k-mesh, 17×17×17 k-mesh for the density of states): 23 to 26 s each on 16 vCPUs (AMD EPYC).", "Of these, the runs added for the analysis of the shells (methods run: r²SCAN) used 6.9 vCPU-minutes.", "Of these, the runs added for the analysis of the Fermi level (methods run: r²SCAN) used 6.1 vCPU-minutes.", "A calculation may also rest on runs that weren't added for it."]}}